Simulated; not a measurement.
{"formula": "Fe8Co2Ge", "space_group": "C2/m", "property": "orbital make-up of the electronic states", "method": {"name": "r²SCAN, with Löwdin's projections of the states", "program": "our DFT code", "known_error": "In our tests on 61 crystals, our DFT code and VASP agreed within 0.05 eV on a centre and 1 point on a share nine times in ten, but another choice of orbitals often changes a share by 10 to 60% of itself, and typically moves a centre by 0.1 eV, or by 0.3 for an early metal's d and 0.7 for a metal's p."}, "notes": ["Our DFT code projects the states on free atoms' orbitals, made orthogonal by Löwdin's method, and our own script averages over energy, so counts and shares are approximate.", "A shell's centre is the mean energy of the middle 80% of its filled states, over all its element's atoms, and its marks are the means around their 10% and 90% points. Its count includes its share of the bonds, so a formally empty shell has one too.", "Energies are from the Fermi level, and states are counted down to −12 eV, or −17 for Ge 4s and Ge 4p. A shell may have gaps between its marks, so its centre is a mean and needn't be a level. Weight in a distant band can pull a mark far out, and the centre too.", "Densities of states are of both spins, and are converged to about 5%, except beside narrow peaks and in dips. Those at the Fermi level are averaged over about 0.1 eV, so beside a steep edge they take in its tail.", "The rest of the states lies in shells that aren't named, such as most elements' outer s, or in no orbital, as between the atoms. Most metals' empty p shells aren't projected on, so their neighbours' counts and shares take in part of that weight.", "The remaining notes are on the crystal's structure and ground state.", "r²SCAN puts the magnetic metals Cr, Fe and Co too low in energy beside many of their compounds, so one that has been made can seem unstable, most of all where that element is among its competing phases.", "r²SCAN can give a metal moments that are too large, or that the real one lacks, and can choose the wrong order."], "values": {"filled_shells": {"Fe 3d": {"electrons_per_atom": 6.8, "centre_eV": -2.66, "lower_mark_eV": -4.8, "upper_mark_eV": -0.9}, "Co 3d": {"electrons_per_atom": 7.7, "centre_eV": -2.89, "lower_mark_eV": -4.8, "upper_mark_eV": -1.3}, "Ge 4s": {"electrons_per_atom": 1.5, "centre_eV": -9.78, "lower_mark_eV": -12.0, "upper_mark_eV": -3.6}, "Ge 4p": {"electrons_per_atom": 3.3, "centre_eV": -4.61, "lower_mark_eV": -7.6, "upper_mark_eV": -1.4}}, "states_at_the_fermi_level_per_eV_per_atom": 0.49, "mean_states_per_eV_per_atom_in_ranges_from_the_fermi_level": {"−1.5 to 0 eV": 0.93, "−0.3 to 0 eV": 0.5, "0 to 0.3 eV": 0.47, "0 to 1.5 eV": 0.67}, "shares_at_the_fermi_level_percent": {"Fe 3d": 68, "Co 3d": 11, "Ge 4p": 5, "Ge 4s": 1, "the rest": 16}, "states_at_the_fermi_level_per_eV_per_atom_of_its_element": {"Fe 3d": 0.46, "Co 3d": 0.29, "Ge 4s": 0.066, "Ge 4p": 0.25}}, "structure": {"cell": {"a": 14.516, "b": 2.918, "c": 6.351, "beta": 105.54}, "sites": [["Fe", "4i", 0.0921, 0, 0.4498], ["Fe", "4i", 0.1811, 0, 0.9033], ["Fe", "4i", 0.3581, 0, 0.8154], ["Fe", "4i", 0.4546, 0, 0.2795], ["Co", "4i", 0.273, 0, 0.3654], ["Ge", "2a", 0, 0, 0]], "relaxed_in": "r²SCAN", "starting_structure": "a calculated one from the Alexandria database"}, "ground_state": {"method": "r²SCAN", "program": "our DFT code", "energy_above_hull_meV_per_atom": 53, "magnetic_order": "ferromagnetic"}, "notes_on_the_results": {"notes": ["Within 1.5 eV of the Fermi level the density of states, per eV and atom and averaged over about 0.1 eV, is highest (1.58) at the lower end of that range. Within 1.5 eV of the Fermi level it is lowest (0.44) at +0.10 eV."]}, "run_times": {"this_property": ["Our DFT code, r²SCAN single point with density of states (11 atoms, 864 k-points, 5,819-point k-mesh for the density of states, spin-polarised): 3.3 min on 16 vCPUs (AMD EPYC)."]}}